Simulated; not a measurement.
{"property": "core-level binding energies and their shifts (XPS)", "surface": "hydroxylated monoclinic ZrO₂(-111), with 2.3 terminal OH, 2.3 bridging OH and 2.3 H₂O per nm²", "species": "What this step leaves on the surface.", "step": "First ligand exchange, on hydroxylated monoclinic ZrO₂(-111), with 2.3 terminal OH, 2.3 bridging OH and 2.3 H₂O per nm²: ZnEt₂ binds at O–H and loses Et as C₂H₆", "equation": "O–H* + ZnEt₂ → O–ZnEt* + C₂H₆", "notation": "A star marks what is bound to the surface. Et is ethyl.", "molecules": ["ZnEt₂, diethylzinc (DEZ)", "C₂H₆, ethane"], "structure_from": "r²SCAN+rVV10 in our DFT code relaxed it, after a search with a learned potential. In that functional the step's energy is -1.99 eV, where a negative one is downhill. That doesn't show that the step occurs, and the product may have lower forms.", "series": ["Core levels after a step on several surfaces: ZnEt₂ binds at X–H and loses Et as C₂H₆, changing the surface"], "slab": "The slab was cut from the bulk crystal, with 3 trilayers, of which the lowest is held. Water was partly split on it, at places that were sought with the learned potential PET-MAD and ranked in r²SCAN+rVV10. Its back has the same ending, which is held too. Here its cell has 84 O, 36 Zr, 28 H, Zn and 2 C in all, on 1.33 nm², which makes 0.75 of the added species per nm².", "definition": "A binding energy is the energy that takes one electron out of that atom's core shell, with the other electrons relaxed and the nuclei held, as in the main line of an X-ray photoelectron spectrum (XPS). It counts from the clean face's vacuum level, with the substrate's own lines held where they are on the clean face, as spectra are aligned in practice. A measured spectrum counts from the sample's Fermi level, and so lies several eV lower, so it's the distances between the lines here, the substrate's included, that compare with one. A shift is this line less the other, so that a positive one is a higher binding energy. Its initial-state part is the change in the depth of the shell's Kohn–Sham level without a hole, and its final-state part is the rest, which is negative where the hole is better screened. Satellites, multiplets and vibrations are left out.", "method": "Plane-wave PAW DFT in VASP 6.6.1, in r²SCAN, HSE06 and PBEsol, all on that one structure, with a cutoff of 450 eV, real-space projectors, Gaussian smearing of 0.05 eV, the Γ point, and the Coulomb kernel cut off across the vacuum. The PAW files are O, Zr_sv, H, Zn and C. Each energy is the difference of two self-consistent total energies, with and without the hole (ΔSCF). The hole is spherical and has no spin, and the rest of the core is frozen. The runs have no spin. The electron leaves the slab. Our own classical correction turns the thin slab, with a hole in every cell, into a thick solid with one hole. It treats the hole as a charge in a layered dielectric (after Komsa and Pasquarello, Phys. Rev. Lett. 110, 095505, 2013), whose permittivity is the slab's own answer to a field in r²SCAN. With a hole the bands' fillings are held, with few or no empty bands, so VASP's warnings of too few bands and of their order are expected. The energy is minimised until a step gains under 3 meV, or for at most 16 steps (twice, if those still gain over 30), in PBEsol from the ground state's orbitals, and then in each other functional from the last one's. That aims at the state which grows out of the ground state, though where the hole pulls an empty level down, electrons can drift into it. Charges are Bader's, from critic2, and count the hole's own. They're only a rough guide to a shift, since a hole makes its atom's basin swell, and the border between two atoms of one element moves easily. So a species' gain of Bader electrons overstates what the hole draws from the slab, most of all where its atom is bonded to the surface. A bond here is a distance within about 0.4 Å of the sum of two covalent radii.", "scale": "The calculation gives only differences, so each functional is made to match one measured line of each element, which no shift depends on: Zn 2p3/2 at 1021.8 eV from the Fermi level in zinc (as given by the X-Ray Data Booklet), with HSE06 made to match r²SCAN on ZnMe2 gas instead; C 1s at 290.84 eV in CH4 gas (as given by Wang and Chong, 2025); O 1s at 539.9 eV in H2O gas (as given by Ozaki et al., 2016); Zr 3d5/2 at 178.8 eV from the Fermi level in zirconium (as given by the X-Ray Data Booklet), with HSE06 made to match r²SCAN on ZrCl4 gas instead. ", "known_errors": "Our lab check was on OH, water and small molecules on oxides, half of them on TiO₂. r²SCAN missed 14 measured shifts between two lines of one element in one sample by 0.30 eV on average, or 11% of their mean size (HSE06 by 0.31 eV and PBEsol by 0.29 eV), and by 1.1 at most, and had the right sign in 14 of the 14 of 0.2 eV or more. It missed 4 distances between lines of unlike elements by 0.34 eV on average, or 0.16% (HSE06 by 0.26 eV and PBEsol by 0.53 eV), and by 0.5 at most. That met our own marks. It had no case like this one, with such a species on this sort of substrate, so these values' errors may be larger. The scale of Zn and Zr is set in a metallic crystal, and carries over to other materials less well. On such scales r²SCAN's binding energies of gases were off from measurements by -0.1 to +0.1 eV for Sn, -1.2 to -0.3 eV for Ti, -1.1 to -0.3 eV for Cr, +0.3 to +0.4 eV for Fe and +0.2 to +0.9 eV for Co (at most 0.3%), and no other element was tested. A distance between such a line and another element's has that error too, and shifts between like compounds should be surer. On the molecules by which we chose the PAW files, r²SCAN's shifts differed on average from those of all-electron PySCF, whose whole core relaxes, by 0.14 eV for Zn (6%; 3 molecules; 0.29 eV in the final-state part alone), 0.05 eV for C (1%; 10 molecules; 0.03 eV in the final-state part alone), 0.03 eV for O (2%; 8 molecules; 0.05 eV in the final-state part alone) and 0.05 eV for Zr (2%; 4 molecules; 0.05 eV in the final-state part alone). In tests on a few insulators and semiconductors, a line moved by 0.03 eV on average and 0.16 at most with the holes twice as far apart, at the same coverage (21 holes, in PBEsol); by 0.03 eV on average and 0.10 at most with a thicker slab (9 holes, in PBEsol); by 0.01 eV on average and 0.08 at most with a finer k-mesh (15 holes, in PBEsol); by 0.03 eV on average and 0.13 at most with a cutoff of 600 eV and exact projectors (9 holes, in r²SCAN). Between our thin slabs of one compound, the distance of the substrate's own lines from each other varies by up to about 0.4 eV (0.7 in SrTiO₃). No shift of a surface species from a free molecule was checked against measurements, and such a one also has the error of the face's vacuum level. The lines are for this coverage, and include the field of the species in the other cells. In three PBEsol tests outside metals, a quarter of the coverage moved a line by 0.14 to 0.37 eV, or 14 to 27% of the species' change to the vacuum level. A line also depends on its structure: bonds 0.02 Å shorter moved one molecule's Hf 4f by 0.22 eV.", "doubts_on_the_structure": ["Each line's atom is described by its bonds in the structure that was used."], "substrate": {"about": "Its own lines are of a hole on one atom near the clean slab's middle, which is only 5 Å under its outermost atoms, moved by their initial-state shifts to the mean of that element's atoms there.", "binding_energy_eV": {"Zr 3d5/2": {"r²SCAN": 186.2, "HSE06": 186.24, "PBEsol": 185.86}, "O 1s": {"r²SCAN": 534.5, "HSE06": 534.5, "PBEsol": 534.66}}, "standard_deviation_of_those_atoms'_levels_in_r²SCAN_eV": {"Zr": 0.04, "O": 0.23}, "electronic_permittivity_in_the_slab's_middle_in_r²SCAN": 4.8, "change_of_the_vacuum_level_from_the_clean_face's_in_r²SCAN_eV": 0.06}, "lines": [{"line": "Zn 2p3/2", "atom": "Zn1", "which_is": "Zn in C2H5Zn, bonded to C, and to 3 O of the surface", "atoms_like_it_with_itself": 1, "bond_lengths_ang": {"C": [1.96], "surface O": [1.97, 1.97, 2.26]}, "height_over_the_clean_face's_outermost_heavy_atom_ang": 0.3, "binding_energy_eV": {"r²SCAN": 1026.14, "HSE06": 1026.19, "PBEsol": 1026.07}, "shifts": [{"from": "free ZnEt2's Zn bonded to 2 C", "eV": {"r²SCAN": -2.28, "HSE06": -2.22, "PBEsol": -2.3}, "initial-state_part_in_r²SCAN_eV": -1.28, "final-state_part_in_r²SCAN_eV": -1.0}], "in_r²SCAN": {"bader_charge_without_and_with_the_hole_e": [1.06, 1.64], "species'_gain_of_bader_electrons_with_the_hole": 0.25, "correction_for_the_hole's_images_already_included_eV": 2.62}}, {"line": "C 1s", "atom": "C2", "which_is": "C in C2H5Zn, bonded to 2 H, C and Zn", "atoms_like_it_with_itself": 1, "bond_lengths_ang": {"H": [1.1, 1.1], "C": [1.53], "Zn": [1.96]}, "height_over_the_clean_face's_outermost_heavy_atom_ang": 1.6, "binding_energy_eV": {"r²SCAN": 288.48, "HSE06": 288.5, "PBEsol": 288.62}, "shifts": [{"from": "free ZnEt2's C bonded to 2 H, C and Zn", "eV": {"r²SCAN": -0.98, "HSE06": -0.97, "PBEsol": -1.0}, "initial-state_part_in_r²SCAN_eV": 0.14, "final-state_part_in_r²SCAN_eV": -1.12}], "in_r²SCAN": {"bader_charge_without_and_with_the_hole_e": [-0.27, -1.12], "species'_gain_of_bader_electrons_with_the_hole": 0.19, "correction_for_the_hole's_images_already_included_eV": 2.82}}, {"line": "C 1s", "atom": "C3", "which_is": "C in C2H5Zn, bonded to 3 H and C", "atoms_like_it_with_itself": 1, "bond_lengths_ang": {"H": [1.09, 1.1, 1.1], "C": [1.53]}, "height_over_the_clean_face's_outermost_heavy_atom_ang": 1.3, "binding_energy_eV": {"r²SCAN": 289.42, "HSE06": 289.45, "PBEsol": 289.4}, "shifts": [{"from": "free ZnEt2's C bonded to 3 H and C", "eV": {"r²SCAN": -0.95, "HSE06": -0.92, "PBEsol": -1.0}, "initial-state_part_in_r²SCAN_eV": 0.34, "final-state_part_in_r²SCAN_eV": -1.29}], "in_r²SCAN": {"bader_charge_without_and_with_the_hole_e": [0.02, -1.07], "species'_gain_of_bader_electrons_with_the_hole": 0.14, "correction_for_the_hole's_images_already_included_eV": 2.78}}, {"line": "O 1s", "atom": "O4", "which_is": "surface O bonded to H and Zr, and to Zn of the species", "atoms_like_it_with_itself": 1, "bond_lengths_ang": {"H": [0.96], "Zr": [2.14], "species Zn": [1.97]}, "height_over_the_clean_face's_outermost_heavy_atom_ang": 0.0, "binding_energy_eV": {"r²SCAN": 535.91, "HSE06": 535.88, "PBEsol": 535.94}, "shifts": [{"from": "the substrate's own line", "eV": {"r²SCAN": 1.4, "HSE06": 1.38, "PBEsol": 1.29}, "initial-state_part_in_r²SCAN_eV": 0.11, "final-state_part_in_r²SCAN_eV": 1.29}], "in_r²SCAN": {"bader_charge_without_and_with_the_hole_e": [-1.3, -0.81], "correction_for_the_hole's_images_already_included_eV": 2.54}}, {"line": "O 1s", "atom": "O5", "which_is": "surface O bonded to H and Zr, and to Zn of the species", "atoms_like_it_with_itself": 1, "bond_lengths_ang": {"H": [0.96], "Zr": [2.15], "species Zn": [1.97]}, "height_over_the_clean_face's_outermost_heavy_atom_ang": -0.3, "binding_energy_eV": {"r²SCAN": 536.22, "HSE06": 536.21, "PBEsol": 536.23}, "shifts": [{"from": "the substrate's own line", "eV": {"r²SCAN": 1.71, "HSE06": 1.71, "PBEsol": 1.57}, "initial-state_part_in_r²SCAN_eV": 0.51, "final-state_part_in_r²SCAN_eV": 1.2}], "in_r²SCAN": {"bader_charge_without_and_with_the_hole_e": [-1.29, -0.84], "correction_for_the_hole's_images_already_included_eV": 2.52}}, {"line": "O 1s", "atom": "O6", "which_is": "surface O bonded to 3 Zr, and to Zn of the species", "atoms_like_it_with_itself": 1, "bond_lengths_ang": {"Zr": [2.1, 2.12, 2.3], "species Zn": [2.26]}, "height_over_the_clean_face's_outermost_heavy_atom_ang": -1.9, "binding_energy_eV": {"r²SCAN": 534.37, "HSE06": 534.39, "PBEsol": 534.53}, "shifts": [{"from": "the substrate's own line", "eV": {"r²SCAN": -0.13, "HSE06": -0.11, "PBEsol": -0.12}, "initial-state_part_in_r²SCAN_eV": -0.25, "final-state_part_in_r²SCAN_eV": 0.12}], "in_r²SCAN": {"bader_charge_without_and_with_the_hole_e": [-1.34, -0.83], "correction_for_the_hole's_images_already_included_eV": 2.37}}], "agreement_of_the_functionals": {"shifts_whose_sign_they_agree_on": 6, "shifts_whose_sign_they_disagree_on": 0, "their_mean_span": "0.08 eV, or 6% of the shifts' mean size"}, "clean_face's_top_atoms'_binding_energies_in_r²SCAN_eV": ["O bonded to 2 H and Zr, 0.0 Å deep: 537.91", "O bonded to H and Zr, 0.3 Å deep: 535.85", "O bonded to H and 2 Zr, 1.0 Å deep: 536.10", "O bonded to 3 Zr, 1.7 Å deep: 534.25", "O bonded to 4 Zr, 3.2 Å deep: 534.93", "O bonded to 3 Zr, 2.3 Å deep: 534.16"], "structure": {"about": "In Å, with z along the outward normal. The atoms with lines are numbered, and the rest of the species and the slab's nearest atoms follow.", "cell_ang": [[11.97, 0.0, 0.0], [-4.981, 11.115, 0.0], [0.0, 0.0, 24.0]], "atoms": ["Zn1 0.00 0.00 0.00", "C2 -0.69 -1.34 1.26", "C3 -2.09 -1.85 0.94", "O4 -0.98 1.66 -0.38", "O5 1.79 0.57 -0.59", "O6 -0.13 -0.33 -2.23", "H -2.79 -1.04 0.69", "H -2.09 -2.55 0.09", "H -2.53 -2.43 1.76", "H -0.72 -0.80 2.21", "H -0.01 -2.19 1.43", "H 2.58 0.24 -0.16", "H -0.47 2.46 -0.19", "Zr 1.82 0.26 -2.72", "Zr -1.52 -1.93 -2.39", "Zr -1.38 1.58 -2.47", "H 0.54 -2.50 -0.60", "H -4.07 -3.65 -0.10", "O -2.62 -0.11 -1.92", "O -2.48 -3.82 -2.08", "O 0.65 2.11 -2.74", "O 3.86 -0.12 -2.08", "O 0.11 -2.99 -1.31", "H -0.89 -4.85 -0.40", "O -1.81 3.64 -2.11", "O -0.45 -2.66 -3.89", "O 2.23 -1.73 -3.33", "O -1.34 1.11 -4.56", "O -4.85 -3.67 -0.67", "O 1.41 0.20 -4.94", "H -3.35 3.75 -0.14", "O -1.27 -5.75 -0.40", "O 3.04 1.84 -3.58"]}, "run_times": ["the ground state of a slab in VASP, in PBEsol and then r²SCAN and then HSE06, with its answer to a field (151 atoms): 3,081 s on 16 vCPUs (Intel Xeon).", "a core hole of a slab in VASP, in PBEsol and then r²SCAN and then HSE06, 6 runs (151 atoms): 1,899 to 2,450 s each on 16 vCPUs (AMD EPYC, Intel Xeon)."]}